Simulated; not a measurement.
{"formula": "NaBr", "space_group": "Fm-3m", "property": "the elastic constants, and the bulk, shear and Young's moduli, in a hybrid", "method": {"name": "small strains in a hybrid, starting from the crystal as relaxed in B3LYP", "program": "dft", "run_in": "B3LYP", "as_run": ["The DFT code strained the relaxed crystal in B3LYP. Its stresses are corrected for a coarse k-mesh by runs of r²SCAN."], "in_general": "The crystal is strained slightly along each independent direction, in the hybrid that relaxed it and its own magnetic order. Each cell's atoms are relaxed on a coarse k-mesh, and r²SCAN's change of stress on a fine one corrects for that, except in a magnetic or correlated insulator, or where a strain nearly closes r²SCAN's gap. The moduli are Hill's means at 0 K. The DFT code relaxes the crystal and each strained cell's atoms, and gives the stresses. Our own scripts combine them and fit the constants."}, "notes": ["The DFT code strained the relaxed crystal in B3LYP. Its stresses are corrected for a coarse k-mesh by runs of r²SCAN."], "structure": {"cell": {"a": 6.054}, "sites": [["Na", "4a", 0, 0, 0], ["Br", "4b", 0.5, 0.5, 0.5]], "relaxed_in": "B3LYP", "starting_structure": "a measured one from the Crystallography Open Database"}, "values": {"bulk_modulus_in_GPa": 19, "shear_modulus_in_GPa": 11, "Young's_modulus_in_GPa": 29}, "notes_on_the_results": {"notes": ["Elastic constants in GPa (atoms relaxed under strains of about 1%): C₁₁ = 36.4, C₁₂ = 10.7, C₄₄ = 10.6.", "A polycrystal, by Hill's mean: bulk modulus 19.3 GPa, shear modulus 11.4 GPa, Young's modulus 28.6 GPa, Poisson's ratio 0.25.", "Held at the hybrid's lattice and not its own, and with its atoms relaxed, r²SCAN gives a bulk modulus of 17.3 GPa and a shear modulus of 11.7 GPa."]}, "run_times": {"this_calculation": ["r²SCAN relaxation in a fixed cell for the elastic constants, 3 runs (2 atoms, 7×7×7 k-mesh, 1 step): 1 to 4 s each on 4 vCPUs (AMD EPYC), summing to 7 s.", "B3LYP relaxation in a fixed cell for the elastic constants, 2 runs (2 atoms, 4×4×4 k-mesh, 1 step): 3 s each on 16 vCPUs (AMD EPYC).", "r²SCAN single point for the elastic constants, 4 runs (2 atoms): from 1 s to 2 s (both of those: 4×4×4 k-mesh) on 4 vCPUs (AMD EPYC), summing to 5 s.", "Together these used 2.4 vCPU-minutes."]}}